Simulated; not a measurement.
{"formula": "TlPdPuS3", "space_group": "Cmcm", "property": "band gap", "method": {"name": "HSE06, without phonons or spin–orbit coupling", "program": "dft", "known_error": "We have no test on such magnets, and in our tests on four magnetic dioxides of actinides HSE06 missed the measured gap by 0.3 eV on average."}, "notes": ["Whether the gap is direct is judged in the zone of the magnetic cell, which is twice as large as the crystal's primitive cell and folds its bands.", "Spin–orbit coupling, which is left out, may narrow or close this gap.", "In our tests on 202 insulators with thallium, it took 0.15 eV off the gap in the median, and up to 1.0.", "HSE06 with spin–orbit coupling isn't set up here for magnets.", "The remaining notes are on the crystal's structure and ground state.", "A partly filled 5f shell has several states in r²SCAN, and a calculation can end in one that is up to 0.1 eV per atom above the lowest, with another gap and another ranking of the magnetic orders.", "r²SCAN puts the filled 5f levels of plutonium too high and the empty ones too low, which can close a gap.", "r²SCAN can give a metal moments that are too large, or that the real one lacks, and can choose the wrong order."], "caution": "Some of these results are doubtful; see the notes after them.", "structure": {"cell": {"a": 4.057, "b": 13.28, "c": 10.421}, "sites": [["Tl", "4c", 0, 0.26, 0.25], ["Pd", "4c", 0, 0.5729, 0.25], ["Pu", "4a", 0, 0, 0], ["S", "4c", 0, 0.9575, 0.25], ["S", "8f", 0, 0.3699, 0.5332]], "relaxed_in": "r²SCAN", "starting_structure": "a calculated one from the Alexandria database"}, "values": {"band_gap_eV": 0.51, "gap_type": "indirect", "least_direct_gap_eV": 0.87, "band_gap_with_spin_orbit_eV": null}, "ground_state": {"method": "r²SCAN", "program": "dft", "energy_above_hull_meV_per_atom": 77, "band_gap_eV": 0.0, "band_gap_with_spin_orbit_eV": 0.0, "magnetic_order": "antiferromagnetic"}, "notes_on_the_results": {"notes": ["HSE06 can hold up moments and open a false gap in a compound of a 4d or 5d metal that is really a metal, as many ruthenates and molybdates are.", "The structure was relaxed as a metal's, since r²SCAN leaves it no gap.", "The remaining notes are on the crystal's structure and ground state.", "The ground state's moments on plutonium are the spins alone, without the orbital moments that spin–orbit coupling brings. The real moments on plutonium, and their order, may be quite different, or they may vanish.", "Spin–orbit coupling takes the ground state's density of states at the Fermi level from 0.21 to 0.28 per eV per atom."]}, "run_times": {"this_property": ["HSE06 single point with band energies, 5 runs (24 atoms, 32 k-points, spin-polarised): from 27 min (bands at 4 k-points) to 65 min (bands at 3 k-points) on 32 vCPUs (Intel Xeon), summing to 3.5 h.", "PBEsol+U single point, 2 runs (24 atoms, 6 k-points, spin-polarised): 13 s to 3.2 min each on 4 vCPUs (AMD EPYC).", "PBEsol+U search for the lowest filling of the orbitals (24 atoms, 6 k-points, spin-polarised, light settings): 2.7 min on 4 vCPUs (AMD EPYC).", "Together these used 111 vCPU-hours."]}}